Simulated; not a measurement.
{"formula": "LiGaTe2", "space_group": "I-42d", "property": "the band gap in LAK, TASK, mTASK or HLE17, semilocal stand-ins for a hybrid", "method": {"name": "a meta-GGA made for gaps, starting from the crystal as relaxed in r²SCAN+rVV10", "program": "VASP 6.6.1", "settings": {"functional": "mTASK"}, "run_in": "mTASK", "in_general": "Each meta-GGA is self-consistent on the ground state's structure and magnetic order, without spin–orbit coupling. Against measured gaps, our mean signed errors for s–p semiconductors and for insulators over 4.5 eV were: TASK +0.1 and −0.5 eV, mTASK +0.4 and +0.5, LAK −0.2 and −2.4, HLE17 −0.3 and −1.7, and r²SCAN −0.6 and −2.5. All were low for oxides with empty d shells, and TASK averaged −0.7 in oxides and fluorides. VASP gives the levels, and our own scripts find the band edges. Any check in GPAW calls Libxc through a wrapper of our own for LAK and HLE17, and makes some of its PAW files afresh."}, "values": {"band_gap_in_mTASK_in_eV": 2.78, "excess_of_the_least_direct_gap_over_the_band_gap_in_mTASK_in_eV": 0.33}, "structure": {"cell": {"a": 6.335, "c": 11.754}, "sites": [["Li", "4a", 0, 0, 0], ["Ga", "4b", 0, 0, 0.5], ["Te", "8d", 0.2654, 0.25, 0.125]], "relaxed_in": "r²SCAN+rVV10", "starting_structure": "a calculated one from the Materials Project"}, "notes_on_the_results": {"notes": ["Band gap in mTASK, by VASP, on the structure that r²SCAN+rVV10 gave: 2.78 eV, indirect, from Γ to a point near k = (0, 0, 0.93). The least direct gap is 3.11 eV, at Γ. Here k is in the reciprocal axes of the conventional cell.", "Band gap in r²SCAN+rVV10 itself, by our DFT code in the ground state: 2.02 eV, indirect, from Γ to the zone-boundary point k = (0, 0, 1)."]}, "run_times": {"this_calculation": ["VASP, mTASK ground state and band-edge search (8 atoms, 36 k-points): 3.1 min on 16 vCPUs (AMD EPYC)."]}}